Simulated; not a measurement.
{"formula": "SrCaSe2", "space_group": "R-3m", "property": "electric field gradients and quadrupole couplings", "method": {"name": "r²SCAN+rVV10", "program": "dft", "known_error": "In our tests on 74 crystals, 83 quadrupole couplings of various elements lay typically 10% from the measured ones, and within 25% four times in five, though small ones can be far off."}, "notes": ["The gradients are for atoms at rest. Vzz is the tensor's principal value of largest size. A coupling is the size of eQVzz/h, for the isotope's tabulated quadrupole moment Q (Stone, IAEA, INDC(NDS)-0833, 2021).", "The remaining notes are on the crystal's structure and ground state.", "The gap in r²SCAN+rVV10 is typically 20 to 30% too narrow, by our tests."], "structure": {"cell": {"a": 4.295, "c": 21.062}, "sites": [["Sr", "3a", 0, 0, 0], ["Ca", "3b", 0, 0, 0.5], ["Se", "6c", 0, 0, 0.2456]], "relaxed_in": "r²SCAN+rVV10", "starting_structure": "a calculated one from the Alexandria database"}, "values": {"sites": {"Sr": {"Vzz_1e21_V_per_m2": -0.74, "asymmetry": 0.0, "isotope": "87Sr", "quadrupole_coupling_size_MHz": 5.42, "highest_NQR_line_MHz": 0.904}, "Ca": {"Vzz_1e21_V_per_m2": 0.27, "asymmetry": 0.0, "Vzz_axis": "along c", "isotope": "43Ca", "quadrupole_coupling_size_MHz": 0.263, "highest_NQR_line_MHz": 0.056}, "Se": {"Vzz_1e21_V_per_m2": -0.13, "asymmetry": 0.0}}}, "ground_state": {"method": "r²SCAN+rVV10", "program": "dft", "energy_above_hull_meV_per_atom": 10, "magnetic_order": "none"}, "run_times": {"this_property": ["r²SCAN+rVV10 single point with electric field gradients (4 atoms, 392 k-points): 9 s on 4 vCPUs (AMD EPYC)."]}}